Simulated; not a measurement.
{"formula": "Au2InBi", "space_group": "R-3m", "property": "optical response and colour of a metal", "method": {"name": "r²SCAN", "program": "dft", "known_error": "In our tests on 21 metals, its reflectance near 633 nm missed the measured one by 4 percentage points in the median, but by 19 to 28 in copper, TiN and AuAl₂, and in an earlier test by 38 in VN."}, "notes": ["The spectrum is that of independent particles, without local fields or spin–orbit coupling. The free electrons' damping isn't calculated, but taken as 0.1 eV. The transitions between bands are smeared by 0.1 eV, and their lifetimes, which would smooth peaks and dips, are left out.", "A reflectance is a flat surface's at normal incidence, and the colour is that of its mirror reflection in daylight. They and ε are means over polarisations. The film is free-standing and has that mean ε, and the sunlight is AM1.5G. The sphere is far smaller than the wavelength, and a value for a range is a mean over photon energy. The dip is the lowest clear local minimum from 390 to 750 nm, and its place is only rough.", "r²SCAN puts the filled d bands of Au too high, so any transitions from them begin too low, in a true metal by some tenths of an eV.", "The lowest plasmon is taken as the first energy at which ε₁ rises through zero with an ε₂ under 2, or under 5 if that zero is sharp. The strongest peak of energy loss can lie far higher. Over 8 eV ε₁ often grazes zero, so the plasmon can be many eV wide, and another zero could have counted. Its energy hasn't been tested against measurement."], "caution": "The crystal's structure or ground state is in some doubt; see the notes after the results.", "values": {"unscreened_plasma_energy_of_free_electrons_eV": 8.63, "least_unscreened_plasma_energy_over_polarisations_eV": 8.31, "polarisation_of_plasmon_and_onset": "none, as they are those of the mean ε", "lowest_plasmon_eV": 9.83, "interband_onset_eV": null, "reflectance_percent": {"450 nm": 78, "550 nm": 78, "633 nm": 82, "650 nm": 82}, "permittivity_at_633_nm": {"ε1": -25, "ε2": 17}, "dip_in_reflectance": {"wavelength_nm": 500, "reflectance_percent": 75}, "interband_ε2": {"0.5 eV": 62, "0.75 eV": 61, "1 eV": 45, "1.25 eV": 30, "1.5 eV": 23, "2 eV": 15, "3 eV": 7.2, "5 eV": 3.6}, "plasmonic_quality_−ε1/ε2_at_633_nm": 1.5, "colour_CIELAB": {"L*": 91, "a*": 3, "b*": 1, "C*": 3}, "sunlight_absorbed_by_an_opaque_piece_percent": 17, "daylight_through_a_10_nm_film_percent": 21, "width_of_hyperbolic_range_eV": 0.0, "absorption_of_a_small_sphere_in_water_um2_per_um3": {"400 to 700 nm": 9.2, "700 to 1350 nm": 1.7}, "mean_interband_ε2_from_800_to_2500_nm": 43}, "structure": {"cell": {"a": 4.203, "c": 18.818}, "sites": [["Au", "6c", 0, 0, 0.2566], ["In", "3a", 0, 0, 0], ["Bi", "3b", 0, 0, 0.5]], "relaxed_in": "r²SCAN", "starting_structure": "a calculated one from the Alexandria database"}, "ground_state": {"method": "r²SCAN", "program": "dft", "energy_above_hull_meV_per_atom": 70, "magnetic_order": "none"}, "notes_on_the_results": {"notes": ["The free electrons' plasma energy is 8.63 eV (8.3 across c and 9.2 along c). With the transitions between bands, the lowest plasmon lies at 9.83 eV, where the mean ε₁ rises through zero and ε₂, with the free electrons' part, is 1.1.", "The mean ε₂ of the transitions between bands is already over 1 at 0.3 eV, the lowest energy that is looked at, so no onset is given. A clear window, in which it stays under 1 just above the plasmon, is looked for only where the plasmon lies under 5 eV.", "The absorption of a small sphere of it in water has no strong, clear peak between 0.5 and 5 eV, but rises to 147 μm² per μm³ by 5 eV. The sphere's plasmon needs ε₁ near −3.5 and a small ε₂.", "The remaining notes are on the crystal's structure and ground state.", "The crystal lies 70 meV per atom above another structure of this formula, one built by analogy with a form of Au₂SnBi, in space group Pmmn."]}, "run_times": {"this_property": ["r²SCAN single point with independent-particle optics (4 atoms, 700 k-points, 175-point k-mesh for the optics, 63 bands, k·p interpolation between the k-points): 25 s on 4 vCPUs (Intel Xeon)."]}}